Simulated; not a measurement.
{"formula": "LaPd2Au10", "space_group": "Fmmm", "property": "plasma frequency and Fermi velocity", "method": {"name": "r²SCAN", "program": "The DFT code and BoltzTraP2 26.3.1", "known_error": "In our tests on 28 metals, its plasma frequencies missed the measured ones by 13% in the median and were mostly too high, most of all in the magnets Fe and FeSn, at 1.7 and 2.6 times the measured."}, "notes": ["BoltzTraP2 interpolated the bands from 1057 irreducible k-points. The sums over the Fermi surface are at 300 K, without spin–orbit coupling. The plasma frequency is Drude's, unscreened. All electrons are taken to have one mean free path λ, which isn't calculated. Correlations that make electrons heavier are left out."], "structure": {"cell": {"a": 5.635, "b": 12.921, "c": 13.48}, "sites": [["La", "4a", 0, 0, 0], ["Pd", "8e", 0.25, 0.25, 0], ["Au", "8d", 0.25, 0, 0.25], ["Au", "16m", 0, 0.109, 0.3935], ["Au", "16m", 0, 0.1759, 0.1674]], "relaxed_in": "r²SCAN", "starting_structure": "a calculated one from the Alexandria database"}, "values": {"plasma_frequency_eV": 4.39, "rms_fermi_velocity_1e5_m_per_s": 6.52, "resistivity_times_mean_free_path_1e-16_ohm_m2": 18.0, "lowest_plasma_frequency_eV": 3.5, "highest_plasma_frequency_eV": 4.91, "resistivity_times_mean_free_path_along_best_axis_1e-16_ohm_m2": 14.5, "resistivity_times_mean_free_path_along_worst_axis_1e-16_ohm_m2": 26.0}, "ground_state": {"method": "r²SCAN", "program": "dft", "energy_above_hull_meV_per_atom": 19, "magnetic_order": "none"}, "notes_on_the_results": {"notes": ["The plasma frequency is 4.91 eV along c, 4.63 along b and 3.50 along a, with a root mean square of 4.39. On their own k-mesh, these sums have 0.33 states per eV and atom at the Fermi level.", "The resistivity times λ is 14.5 × 10⁻¹⁶ Ω m² along c, 16.8 along b and 26.0 along a, with a harmonic mean of 18.0."]}, "run_times": {"this_property": ["r²SCAN single point with band energies, 8 runs (13 atoms, 180 k-points): from 19 s (bands at 69 k-points) to 91 s (bands at 529 k-points) on 16 vCPUs, summing to 6.1 min.", "BoltzTraP2, band interpolation and Boltzmann transport, 4 runs (13 atoms, 5 bands): from 10 s (69 irreducible k-points) to 12 s (407 irreducible k-points) on 4 vCPUs (AMD EPYC), summing to 44 s.", "Together these used 1.7 vCPU-hours."]}}